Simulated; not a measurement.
{"material": "amorphous Al₀.₉Y₀.₁O₁.₅ on 4H-SiC", "family": "amorphous insulators on GaN and silicon carbide", "design": {"channel": "4H-SiC", "host": "Al", "guest": "Y", "share": 0.1, "nitrogen": 0}, "what": "one periodic stack of amorphous Al₀.₉Y₀.₁O₁.₅ and 4H-SiC(0001), with two interfaces", "formula": "Al40Y4C120H24O78Si120", "method": "Quenched from the melt with the learned potential PET-MAD, and partly relaxed in r²SCAN with the channel's inner planes held. The barriers use this stack's line-up, HSE06 edges for the channel, and dielectric-dependent PBE0 edges for the vibrating glass. The channel is two mirrored halves, whose backs are capped with hydrogen and face each other across a gap.", "check_against_measurements": {"summary": "Barriers for holes were compared with 18 photoemission values from three groups, mostly of simple oxides on GaN. A change of insulator within one group's values was 0.63 eV off, against 1.03 eV for predicting no change, but among the metal oxides alone it was hardly better than predicting no change. Barriers for electrons failed the same check (1.6 eV off, no better than no change), and oxynitrides, the interface's own dipole and the other properties are unchecked.", "properties": {"barrier for holes": {"bar": "missed, with an error in a change of 0.63 eV, where 0.5 was allowed and predicting no change gives 1.03", "least_change_taken_as_resolved": "0.65 eV"}}, "failed": {"barrier for electrons": "an error in a change of 1.63 eV, against a bar of 0.50 and 1.60 for predicting no change"}}, "known_limit": "Against 12 measured cases on GaN and SiC, ten of this method's conduction edges were within about 0.8 eV, as often high as low. MgO's was about 3 eV too low, and that of an oxide of Al and Ti 1.5 eV too high. So a change in the barrier for electrons between insulators was no better than predicting none.", "caveats": ["By our own rule, a cell is partly crystallised if its cations' strongest Bragg peak is over half a perfect crystal's. Glassy ones have 0.15 to 0.4 of it, and some lie between.", "The hybrid's gaps of these glasses can miss those of real films by about 2 eV either way. Silica's is 9.9 eV against a measured 8.9 (Afanas'ev and Stesmans, 2000), and MgO's barriers on GaN are 2.3 eV for holes and 0.1 for electrons, against a measured 1.2 and 2.8 (Supardan and colleagues, 2019)."], "against_photoemission": "This very pair wasn't compared. In the check's Al₂O₃ on 4H-SiC, the insulator's conduction edge over the channel's valence edge is 0.82 eV below one group's measured value, and the barrier for holes is 0.71 eV above one group's measured value. This design may miss by another amount.", "quench_ps": 13.8, "partly_crystallised": false, "strongest_bragg_peak_of_the_cations": 0.232, "barriers_ev": {"electrons": 0.981, "holes": 2.935}, "r2scan_gap_at_one_k_point_ev": 2.66, "largest_force_left_ev_angstrom": 0.074, "structure_from_learned_potential": {"lattice_angstrom": [[9.228, 5.328, 0.0], [-9.228, 5.328, 0.0], [0.0, 0.0, 45.247]], "sites_fractional": [["Si", 0.0023, 0.503, 0.6033], ["Si", 0.1695, 0.8345, 0.6075], ["Si", 0.0087, 0.0058, 0.6074], ["Si", 0.1699, 0.338, 0.6063], ["Si", 0.3398, 0.6727, 0.6074], ["Si", 0.3387, 0.1696, 0.6071], ["Si", 0.5048, 0.5052, 0.6064], ["Si", 0.6738, 0.8383, 0.6045], ["Si", 0.5075, 0.0118, 0.6076], ["Si", 0.6682, 0.3396, 0.6047], ["Si", 0.8384, 0.6686, 0.6042], ["Si", 0.8399, 0.1735, 0.6042], ["C", 0.1712, 0.6696, 0.5924], ["C", 0.3368, 0.0016, 0.593], ["C", 0.1724, 0.1715, 0.5929], ["C", 0.3377, 0.5047, 0.5929], ["C", 0.5064, 0.8416, 0.5933], ["C", 0.5018, 0.3375, 0.5918], ["C", 0.6717, 0.6708, 0.5913], ["C", 0.84, 0.0053, 0.5923], ["C", 0.6717, 0.1734, 0.5918], ["C", 0.8358, 0.503, 0.5907], ["C", 0.0042, 0.8369, 0.5925], ["C", 0.0046, 0.3377, 0.5906], ["Si", 0.1679, 0.6675, 0.5503], ["Si", 0.3338, 1.0, 0.5508], ["Si", 0.1679, 0.1675, 0.5507], ["Si", 0.334, 0.5006, 0.5507], ["Si", 0.5007, 0.835, 0.5507], ["Si", 0.4996, 0.3338, 0.5502], ["Si", 0.6672, 0.6671, 0.5497], ["Si", 0.8347, 0.0008, 0.5501], ["Si", 0.6669, 0.1675, 0.55], ["Si", 0.8333, 0.5003, 0.5493], ["Si", 0.001, 0.8343, 0.5504], ["Si", 0.0009, 0.3339, 0.5494], ["C", 0.1667, 0.5, 0.5362], ["C", 0.3333, 0.8333, 0.5362], ["C", 0.1667, 1.0, 0.5362], ["C", 0.3333, 0.3333, 0.5362], ["C", 0.5, 0.6667, 0.5362], ["C", 0.5, 0.1667, 0.5362], ["C", 0.6667, 0.5, 0.5362], ["C", 0.8333, 0.8333, 0.5362], ["C", 0.6667, 1.0, 0.5362], ["C", 0.8333, 0.3333, 0.5362], ["C", 0.0, 0.6667, 0.5362], ["C", 0.0, 0.1667, 0.5362], ["Si", 0.1667, 0.5, 0.4944], ["Si", 0.3333, 0.8333, 0.4944], ["Si", 0.1667, 1.0, 0.4944], ["Si", 0.3333, 0.3333, 0.4944], ["Si", 0.5, 0.6667, 0.4944], ["Si", 0.5, 0.1667, 0.4944], ["Si", 0.6667, 0.5, 0.4944], ["Si", 0.8333, 0.8333, 0.4944], ["Si", 0.6667, 1.0, 0.4944], ["Si", 0.8333, 0.3333, 0.4944], ["Si", 0.0, 0.6667, 0.4944], ["Si", 0.0, 0.1667, 0.4944], ["C", 0.1667, 0.6667, 0.4804], ["C", 0.3333, 0.0, 0.4804], ["C", 0.1667, 0.1667, 0.4804], ["C", 0.3333, 0.5, 0.4804], ["C", 0.5, 0.8333, 0.4804], ["C", 0.5, 0.3333, 0.4804], ["C", 0.6667, 0.6667, 0.4804], ["C", 0.8333, 0.0, 0.4804], ["C", 0.6667, 0.1667, 0.4804], ["C", 0.8333, 0.5, 0.4804], ["C", 0.0, 0.8333, 0.4804], ["C", 0.0, 0.3333, 0.4804], ["Si", 0.1667, 0.6667, 0.4387], ["Si", 0.3333, 0.0, 0.4387], ["Si", 0.1667, 0.1667, 0.4387], ["Si", 0.3333, 0.5, 0.4387], ["Si", 0.5, 0.8333, 0.4387], ["Si", 0.5, 0.3333, 0.4387], ["Si", 0.6667, 0.6667, 0.4387], ["Si", 0.8333, 0.0, 0.4387], ["Si", 0.6667, 0.1667, 0.4387], ["Si", 0.8333, 0.5, 0.4387], ["Si", 0.0, 0.8333, 0.4387], ["Si", 0.0, 0.3333, 0.4387], ["C", 1.0, 0.5, 0.4249], ["C", 0.1667, 0.8333, 0.4249], ["C", 0.0, 0.0, 0.4249], ["C", 0.1667, 0.3333, 0.4249], ["C", 0.3333, 0.6667, 0.4249], ["C", 0.3333, 0.1667, 0.4249], ["C", 0.5, 0.5, 0.4249], ["C", 0.6667, 0.8333, 0.4249], ["C", 0.5, 1.0, 0.4249], ["C", 0.6667, 0.3333, 0.4249], ["C", 0.8333, 0.6667, 0.4249], ["C", 0.8333, 0.1667, 0.4249], ["Si", 1.0, 0.5, 0.3831], ["Si", 0.1667, 0.8333, 0.3831], ["Si", 0.0, 0.0, 0.3831], ["Si", 0.1667, 0.3333, 0.3831], ["Si", 0.3333, 0.6667, 0.3831], ["Si", 0.3333, 0.1667, 0.3831], ["Si", 0.5, 0.5, 0.3831], ["Si", 0.6667, 0.8333, 0.3831], ["Si", 0.5, 1.0, 0.3831], ["Si", 0.6667, 0.3333, 0.3831], ["Si", 0.8333, 0.6667, 0.3831], ["Si", 0.8333, 0.1667, 0.3831], ["C", 0.1667, 0.6667, 0.3691], ["C", 0.3333, 0.0, 0.3691], ["C", 0.1667, 0.1667, 0.3691], ["C", 0.3333, 0.5, 0.3691], ["C", 0.5, 0.8333, 0.3691], ["C", 0.5, 0.3333, 0.3691], ["C", 0.6667, 0.6667, 0.3691], ["C", 0.8333, 0.0, 0.3691], ["C", 0.6667, 0.1667, 0.3691], ["C", 0.8333, 0.5, 0.3691], ["C", 0.0, 0.8333, 0.3691], ["C", 0.0, 0.3333, 0.3691], ["H", 0.1667, 0.6667, 0.3455], ["H", 0.3333, 0.0, 0.3455], ["H", 0.1667, 0.1667, 0.3455], ["H", 0.3333, 0.5, 0.3455], ["H", 0.5, 0.8333, 0.3455], ["H", 0.5, 0.3333, 0.3455], ["H", 0.6667, 0.6667, 0.3455], ["H", 0.8333, 0.0, 0.3455], ["H", 0.6667, 0.1667, 0.3455], ["H", 0.8333, 0.5, 0.3455], ["H", 0.0, 0.8333, 0.3455], ["H", 0.0, 0.3333, 0.3455], ["Si", 0.9986, 0.5041, 0.9987], ["Si", 0.1663, 0.8349, 0.9999], ["Si", 0.994, 0.9977, 0.9998], ["Si", 0.1656, 0.336, 0.0009], ["Si", 0.3291, 0.6661, 0.999], ["Si", 0.3286, 0.1677, 0.0003], ["Si", 0.4938, 0.4997, 0.9977], ["Si", 0.666, 0.8323, 0.0007], ["Si", 0.4997, 0.0045, 0.9998], ["Si", 0.6651, 0.3358, 1.0], ["Si", 0.8329, 0.6691, 0.9987], ["Si", 0.8304, 0.1676, 0.9995], ["C", 0.1658, 0.6682, 0.0139], ["C", 0.3328, 0.0028, 0.0132], ["C", 0.1616, 0.166, 0.0136], ["C", 0.3315, 0.5013, 0.0141], ["C", 0.4984, 0.8347, 0.0127], ["C", 0.4958, 0.3347, 0.0131], ["C", 0.664, 0.6645, 0.0123], ["C", 0.8309, 0.0002, 0.0141], ["C", 0.6655, 0.1687, 0.0142], ["C", 0.8322, 0.5031, 0.0134], ["C", 0.9978, 0.8343, 0.0137], ["C", 0.9978, 0.3353, 0.0125], ["Si", 0.1665, 0.6666, 0.0554], ["Si", 0.3336, 0.0006, 0.0555], ["Si", 0.1658, 0.1664, 0.0557], ["Si", 0.3332, 0.5002, 0.0556], ["Si", 0.4996, 0.8336, 0.0552], ["Si", 0.4991, 0.3339, 0.0552], ["Si", 0.6662, 0.6657, 0.0551], ["Si", 0.833, 0.0, 0.0557], ["Si", 0.6665, 0.1669, 0.0556], ["Si", 0.8335, 0.501, 0.0552], ["Si", 0.9993, 0.8331, 0.0555], ["Si", 0.9995, 0.334, 0.0552], ["C", 0.1667, 0.5, 0.0694], ["C", 0.3333, 0.8333, 0.0694], ["C", 0.1667, 1.0, 0.0694], ["C", 0.3333, 0.3333, 0.0694], ["C", 0.5, 0.6667, 0.0694], ["C", 0.5, 0.1667, 0.0694], ["C", 0.6667, 0.5, 0.0694], ["C", 0.8333, 0.8333, 0.0694], ["C", 0.6667, 1.0, 0.0694], ["C", 0.8333, 0.3333, 0.0694], ["C", 0.0, 0.6667, 0.0694], ["C", 0.0, 0.1667, 0.0694], ["Si", 0.1667, 0.5, 0.1113], ["Si", 0.3333, 0.8333, 0.1113], ["Si", 0.1667, 1.0, 0.1113], ["Si", 0.3333, 0.3333, 0.1113], ["Si", 0.5, 0.6667, 0.1113], ["Si", 0.5, 0.1667, 0.1113], ["Si", 0.6667, 0.5, 0.1113], ["Si", 0.8333, 0.8333, 0.1113], ["Si", 0.6667, 1.0, 0.1113], ["Si", 0.8333, 0.3333, 0.1113], ["Si", 0.0, 0.6667, 0.1113], ["Si", 0.0, 0.1667, 0.1113], ["C", 0.1667, 0.6667, 0.1252], ["C", 0.3333, 0.0, 0.1252], ["C", 0.1667, 0.1667, 0.1252], ["C", 0.3333, 0.5, 0.1252], ["C", 0.5, 0.8333, 0.1252], ["C", 0.5, 0.3333, 0.1252], ["C", 0.6667, 0.6667, 0.1252], ["C", 0.8333, 0.0, 0.1252], ["C", 0.6667, 0.1667, 0.1252], ["C", 0.8333, 0.5, 0.1252], ["C", 0.0, 0.8333, 0.1252], ["C", 0.0, 0.3333, 0.1252], ["Si", 0.1667, 0.6667, 0.167], ["Si", 0.3333, 0.0, 0.167], ["Si", 0.1667, 0.1667, 0.167], ["Si", 0.3333, 0.5, 0.167], ["Si", 0.5, 0.8333, 0.167], ["Si", 0.5, 0.3333, 0.167], ["Si", 0.6667, 0.6667, 0.167], ["Si", 0.8333, 0.0, 0.167], ["Si", 0.6667, 0.1667, 0.167], ["Si", 0.8333, 0.5, 0.167], ["Si", 0.0, 0.8333, 0.167], ["Si", 0.0, 0.3333, 0.167], ["C", 1.0, 0.5, 0.1807], ["C", 0.1667, 0.8333, 0.1807], ["C", 0.0, 0.0, 0.1807], ["C", 0.1667, 0.3333, 0.1807], ["C", 0.3333, 0.6667, 0.1807], ["C", 0.3333, 0.1667, 0.1807], ["C", 0.5, 0.5, 0.1807], ["C", 0.6667, 0.8333, 0.1807], ["C", 0.5, 1.0, 0.1807], ["C", 0.6667, 0.3333, 0.1807], ["C", 0.8333, 0.6667, 0.1807], ["C", 0.8333, 0.1667, 0.1807], ["Si", 1.0, 0.5, 0.2226], ["Si", 0.1667, 0.8333, 0.2226], ["Si", 0.0, 0.0, 0.2226], ["Si", 0.1667, 0.3333, 0.2226], ["Si", 0.3333, 0.6667, 0.2226], ["Si", 0.3333, 0.1667, 0.2226], ["Si", 0.5, 0.5, 0.2226], ["Si", 0.6667, 0.8333, 0.2226], ["Si", 0.5, 1.0, 0.2226], ["Si", 0.6667, 0.3333, 0.2226], ["Si", 0.8333, 0.6667, 0.2226], ["Si", 0.8333, 0.1667, 0.2226], ["C", 0.1667, 0.6667, 0.2365], ["C", 0.3333, 0.0, 0.2365], ["C", 0.1667, 0.1667, 0.2365], ["C", 0.3333, 0.5, 0.2365], ["C", 0.5, 0.8333, 0.2365], ["C", 0.5, 0.3333, 0.2365], ["C", 0.6667, 0.6667, 0.2365], ["C", 0.8333, 0.0, 0.2365], ["C", 0.6667, 0.1667, 0.2365], ["C", 0.8333, 0.5, 0.2365], ["C", 0.0, 0.8333, 0.2365], ["C", 0.0, 0.3333, 0.2365], ["H", 0.1667, 0.6667, 0.2602], ["H", 0.3333, 0.0, 0.2602], ["H", 0.1667, 0.1667, 0.2602], ["H", 0.3333, 0.5, 0.2602], ["H", 0.5, 0.8333, 0.2602], ["H", 0.5, 0.3333, 0.2602], ["H", 0.6667, 0.6667, 0.2602], ["H", 0.8333, 0.0, 0.2602], ["H", 0.6667, 0.1667, 0.2602], ["H", 0.8333, 0.5, 0.2602], ["H", 0.0, 0.8333, 0.2602], ["H", 0.0, 0.3333, 0.2602], ["O", 0.192, 0.1771, 0.8035], ["O", 0.9575, 0.621, 0.6904], ["O", 0.9125, 0.8781, 0.8043], ["Al", 0.5274, 0.8809, 0.7819], ["Al", 0.0133, 0.6785, 0.9479], ["Al", 0.6253, 0.4421, 0.8872], ["O", 0.9343, 0.3841, 0.7405], ["O", 0.5241, 0.5225, 0.7384], ["Al", 0.8563, 0.0447, 0.7295], ["O", 0.1614, 0.9646, 0.6952], ["O", 0.7937, 0.8913, 0.7509], ["O", 0.7228, 0.6174, 0.8253], ["Al", 0.1265, 0.7923, 0.6803], ["Al", 0.8533, 0.5024, 0.7603], ["O", 0.8304, 0.488, 0.7992], ["O", 0.3234, 0.6487, 0.9631], ["O", 0.5344, 0.0491, 0.6439], ["Al", 0.6813, 0.7012, 0.7461], ["Y", 0.124, 0.9754, 0.8299], ["O", 0.3095, 0.1638, 0.9632], ["O", 0.7678, 0.1536, 0.8682], ["O", 0.2319, 0.6938, 0.8638], ["O", 0.5458, 0.9021, 0.8538], ["O", 0.0157, 0.7122, 0.9109], ["Al", 0.6871, 0.6787, 0.6564], ["O", 0.7938, 0.3345, 0.6843], ["O", 0.346, 0.9914, 0.8384], ["Al", 0.8367, 0.4935, 0.6626], ["Al", 0.3676, 0.8378, 0.8396], ["Al", 0.4309, 0.1519, 0.8607], ["O", 0.5293, 0.5295, 0.6421], ["O", 0.0194, 0.0088, 0.6429], ["O", 0.3164, 0.839, 0.7449], ["Al", 0.6623, 0.9955, 0.9506], ["O", 0.1783, 0.3332, 0.9635], ["O", 0.998, 0.5208, 0.963], ["Al", 0.7717, 0.2761, 0.7201], ["Al", 0.2127, 0.3837, 0.7051], ["Al", 0.8301, 0.325, 0.8833], ["O", 0.5513, 0.0424, 0.7611], ["O", 0.6565, 0.3333, 0.9647], ["O", 0.9059, 0.0293, 0.6938], ["Al", 0.7652, 0.0079, 0.8419], ["Al", 0.1899, 0.5097, 0.8762], ["Al", 0.0537, 0.6714, 0.8767], ["O", 0.5234, 0.2817, 0.7963], ["O", 0.0492, 0.6288, 0.7507], ["O", 0.3577, 0.1703, 0.6426], ["O", 0.0885, 0.7889, 0.7982], ["O", 0.8068, 0.8948, 0.8642], ["O", 0.6666, 0.3519, 0.6415], ["O", 0.6878, 0.8337, 0.6417], ["O", 0.5953, 0.3402, 0.8522], ["Al", 0.3646, 0.6907, 0.6806], ["Al", 0.8002, 0.7325, 0.8565], ["O", 0.5224, 0.7312, 0.7623], ["O", 0.9394, 0.1202, 0.8234], ["Al", 0.3983, 0.5416, 0.7614], ["O", 0.8534, 0.1848, 0.641], ["O", 0.1922, 0.3662, 0.8566], ["O", 0.491, 0.0877, 0.8917], ["O", 0.7286, 0.096, 0.7177], ["Al", 0.6009, 0.0109, 0.8853], ["Al", 0.149, 0.1612, 0.9482], ["O", 0.2206, 0.437, 0.7432], ["Al", 0.1982, 0.7612, 0.7737], ["Al", 0.8875, 0.7025, 0.7983], ["Al", 0.5164, 0.4946, 0.6999], ["Al", 0.5374, 0.2011, 0.763], ["O", 0.9781, 0.4856, 0.6402], ["O", 0.0946, 0.3994, 0.7991], ["O", 0.4494, 0.3446, 0.9015], ["O", 0.2143, 0.6977, 0.6947], ["O", 0.9952, 0.005, 0.9626], ["O", 0.6877, 0.3412, 0.7445], ["Al", 0.3216, 0.5028, 0.9452], ["Al", 0.0573, 0.5577, 0.7142], ["O", 0.6645, 0.9507, 0.9142], ["Y", 0.6949, 0.0087, 0.6712], ["O", 0.8507, 0.6871, 0.9613], ["O", 0.1588, 0.822, 0.6429], ["O", 0.5134, 0.0134, 0.9626], ["O", 0.8152, 0.1495, 0.9636], ["Al", 0.2665, 0.2918, 0.8863], ["O", 0.5067, 0.8484, 0.6972], ["O", 0.7138, 0.6322, 0.8894], ["O", 0.3931, 0.4477, 0.7921], ["O", 0.6766, 0.8433, 0.9637], ["O", 0.4813, 0.3191, 0.6915], ["O", 0.1478, 0.3404, 0.642], ["O", 0.2796, 0.485, 0.9068], ["O", 0.4749, 0.501, 0.9615], ["Al", 0.6607, 0.4311, 0.8173], ["O", 0.8258, 0.6471, 0.6416], ["O", 0.7214, 0.3657, 0.9039], ["O", 0.1588, 0.8292, 0.9643], ["O", 0.0019, 0.4739, 0.8776], ["O", 0.372, 0.5321, 0.6919], ["Al", 0.0705, 0.0532, 0.6797], ["O", 0.1981, 0.2137, 0.7009], ["Al", 0.5115, 0.2032, 0.6641], ["Al", 0.3557, 0.2748, 0.7852], ["Al", 0.3306, 0.1521, 0.7107], ["Y", 0.8002, 0.8139, 0.9259], ["O", 0.351, 0.6859, 0.6427], ["Al", 0.0504, 0.3453, 0.7636], ["Y", 0.5005, 0.2078, 0.9341], ["O", 0.9583, 0.1527, 0.76], ["O", 0.1403, 0.1719, 0.9113], ["O", 0.6916, 0.9588, 0.8033], ["O", 0.6805, 0.6582, 0.6942], ["O", 0.4582, 0.0856, 0.701], ["O", 0.368, 0.1868, 0.7504], ["Al", 0.4656, 0.9498, 0.7238], ["Al", 0.1156, 0.2795, 0.8215], ["O", 0.801, 0.6444, 0.7616], ["Al", 0.9988, 0.3454, 0.6576], ["Al", 0.8685, 0.0015, 0.7884], ["O", 0.9798, 0.7534, 0.8542], ["O", 0.3553, 0.7925, 0.8011], ["O", 0.0698, 0.4073, 0.6932], ["O", 0.2751, 0.1664, 0.8608]]}, "structure_after_r2scan": {"lattice_angstrom": [[9.228, 5.328, 0.0], [-9.228, 5.328, 0.0], [0.0, 0.0, 45.247]], "sites_fractional": [["Si", 1.0, 0.4987, 0.6035], ["Si", 0.1677, 0.8295, 0.608], ["Si", 0.0077, 0.0022, 0.607], ["Si", 0.172, 0.3346, 0.6056], ["Si", 0.3383, 0.6688, 0.6072], ["Si", 0.3401, 0.1662, 0.6078], ["Si", 0.5043, 0.5015, 0.6068], ["Si", 0.6724, 0.834, 0.6048], ["Si", 0.5065, 0.0082, 0.6075], ["Si", 0.6671, 0.3368, 0.6039], ["Si", 0.8389, 0.6655, 0.6044], ["Si", 0.8378, 0.1685, 0.6044], ["C", 0.1695, 0.6655, 0.5926], ["C", 0.3351, 0.9975, 0.5933], ["C", 0.173, 0.168, 0.5929], ["C", 0.3384, 0.5023, 0.5928], ["C", 0.5054, 0.8379, 0.5934], ["C", 0.5007, 0.3347, 0.5916], ["C", 0.6714, 0.6673, 0.5917], ["C", 0.8384, 0.0013, 0.5923], ["C", 0.6712, 0.1705, 0.5917], ["C", 0.8357, 0.5006, 0.5905], ["C", 0.0038, 0.8338, 0.5926], ["C", 0.0039, 0.334, 0.591], ["Si", 0.1675, 0.6667, 0.5504], ["Si", 0.3334, 0.9992, 0.551], ["Si", 0.1683, 0.1668, 0.5507], ["Si", 0.3343, 0.5002, 0.5506], ["Si", 0.5006, 0.8345, 0.5507], ["Si", 0.4991, 0.3334, 0.5502], ["Si", 0.6673, 0.6666, 0.5499], ["Si", 0.8343, 0.0001, 0.5501], ["Si", 0.6669, 0.1669, 0.5499], ["Si", 0.8336, 0.5002, 0.5492], ["Si", 0.0009, 0.8337, 0.5505], ["Si", 0.0006, 0.3333, 0.5496], ["C", 0.1667, 0.5, 0.5362], ["C", 0.3333, 0.8333, 0.5362], ["C", 0.1667, 1.0, 0.5362], ["C", 0.3333, 0.3333, 0.5362], ["C", 0.5, 0.6667, 0.5362], ["C", 0.5, 0.1667, 0.5362], ["C", 0.6667, 0.5, 0.5362], ["C", 0.8333, 0.8333, 0.5362], ["C", 0.6667, 1.0, 0.5362], ["C", 0.8333, 0.3333, 0.5362], ["C", 0.0, 0.6667, 0.5362], ["C", 0.0, 0.1667, 0.5362], ["Si", 0.1667, 0.5, 0.4944], ["Si", 0.3333, 0.8333, 0.4944], ["Si", 0.1667, 1.0, 0.4944], ["Si", 0.3333, 0.3333, 0.4944], ["Si", 0.5, 0.6667, 0.4944], ["Si", 0.5, 0.1667, 0.4944], ["Si", 0.6667, 0.5, 0.4944], ["Si", 0.8333, 0.8333, 0.4944], ["Si", 0.6667, 1.0, 0.4944], ["Si", 0.8333, 0.3333, 0.4944], ["Si", 0.0, 0.6667, 0.4944], ["Si", 0.0, 0.1667, 0.4944], ["C", 0.1667, 0.6667, 0.4804], ["C", 0.3333, 0.0, 0.4804], ["C", 0.1667, 0.1667, 0.4804], ["C", 0.3333, 0.5, 0.4804], ["C", 0.5, 0.8333, 0.4804], ["C", 0.5, 0.3333, 0.4804], ["C", 0.6667, 0.6667, 0.4804], ["C", 0.8333, 0.0, 0.4804], ["C", 0.6667, 0.1667, 0.4804], ["C", 0.8333, 0.5, 0.4804], ["C", 0.0, 0.8333, 0.4804], ["C", 0.0, 0.3333, 0.4804], ["Si", 0.1667, 0.6667, 0.4387], ["Si", 0.3333, 0.0, 0.4387], ["Si", 0.1667, 0.1667, 0.4387], ["Si", 0.3333, 0.5, 0.4387], ["Si", 0.5, 0.8333, 0.4387], ["Si", 0.5, 0.3333, 0.4387], ["Si", 0.6667, 0.6667, 0.4387], ["Si", 0.8333, 0.0, 0.4387], ["Si", 0.6667, 0.1667, 0.4387], ["Si", 0.8333, 0.5, 0.4387], ["Si", 0.0, 0.8333, 0.4387], ["Si", 0.0, 0.3333, 0.4387], ["C", 1.0, 0.5, 0.4249], ["C", 0.1667, 0.8333, 0.4249], ["C", 0.0, 0.0, 0.4249], ["C", 0.1667, 0.3333, 0.4249], ["C", 0.3333, 0.6667, 0.4249], ["C", 0.3333, 0.1667, 0.4249], ["C", 0.5, 0.5, 0.4249], ["C", 0.6667, 0.8333, 0.4249], ["C", 0.5, 1.0, 0.4249], ["C", 0.6667, 0.3333, 0.4249], ["C", 0.8333, 0.6667, 0.4249], ["C", 0.8333, 0.1667, 0.4249], ["Si", 1.0, 0.5, 0.3831], ["Si", 0.1667, 0.8333, 0.3831], ["Si", 0.0, 0.0, 0.3831], ["Si", 0.1667, 0.3333, 0.3831], ["Si", 0.3333, 0.6667, 0.3831], ["Si", 0.3333, 0.1667, 0.3831], ["Si", 0.5, 0.5, 0.3831], ["Si", 0.6667, 0.8333, 0.3831], ["Si", 0.5, 1.0, 0.3831], ["Si", 0.6667, 0.3333, 0.3831], ["Si", 0.8333, 0.6667, 0.3831], ["Si", 0.8333, 0.1667, 0.3831], ["C", 0.1667, 0.6667, 0.3691], ["C", 0.3333, 0.0, 0.3691], ["C", 0.1667, 0.1667, 0.3691], ["C", 0.3333, 0.5, 0.3691], ["C", 0.5, 0.8333, 0.3691], ["C", 0.5, 0.3333, 0.3691], ["C", 0.6667, 0.6667, 0.3691], ["C", 0.8333, 0.0, 0.3691], ["C", 0.6667, 0.1667, 0.3691], ["C", 0.8333, 0.5, 0.3691], ["C", 0.0, 0.8333, 0.3691], ["C", 0.0, 0.3333, 0.3691], ["H", 0.1667, 0.6667, 0.3455], ["H", 0.3333, 0.0, 0.3455], ["H", 0.1667, 0.1667, 0.3455], ["H", 0.3333, 0.5, 0.3455], ["H", 0.5, 0.8333, 0.3455], ["H", 0.5, 0.3333, 0.3455], ["H", 0.6667, 0.6667, 0.3455], ["H", 0.8333, 0.0, 0.3455], ["H", 0.6667, 0.1667, 0.3455], ["H", 0.8333, 0.5, 0.3455], ["H", 0.0, 0.8333, 0.3455], ["H", 0.0, 0.3333, 0.3455], ["Si", 0.9965, 0.5009, 0.9989], ["Si", 0.1636, 0.8315, 0.9998], ["Si", 0.9924, 0.9951, 0.0004], ["Si", 0.1638, 0.3331, 0.0011], ["Si", 0.3268, 0.6628, 0.9989], ["Si", 0.3265, 0.1651, 0.0003], ["Si", 0.4922, 0.4976, 0.9977], ["Si", 0.6644, 0.8295, 0.0009], ["Si", 0.498, 0.0011, 1.0], ["Si", 0.662, 0.3322, 0.9996], ["Si", 0.8312, 0.6663, 0.999], ["Si", 0.8277, 0.1638, 0.9994], ["C", 0.1642, 0.6657, 0.014], ["C", 0.3309, 1.0, 0.013], ["C", 0.1604, 0.164, 0.014], ["C", 0.3298, 0.4988, 0.0141], ["C", 0.4965, 0.8316, 0.0127], ["C", 0.4941, 0.3327, 0.013], ["C", 0.6625, 0.6621, 0.0124], ["C", 0.8291, 0.9977, 0.0144], ["C", 0.6638, 0.1665, 0.0142], ["C", 0.8295, 0.4996, 0.0133], ["C", 0.9963, 0.8317, 0.0139], ["C", 0.9959, 0.3322, 0.0124], ["Si", 0.1662, 0.6662, 0.0553], ["Si", 0.3332, 0.0, 0.0553], ["Si", 0.1656, 0.1661, 0.0558], ["Si", 0.3329, 0.4997, 0.0555], ["Si", 0.4992, 0.833, 0.0552], ["Si", 0.4988, 0.3335, 0.0551], ["Si", 0.6659, 0.6652, 0.0551], ["Si", 0.8326, 0.9996, 0.0558], ["Si", 0.6663, 0.1666, 0.0555], ["Si", 0.8328, 0.5003, 0.0551], ["Si", 0.999, 0.8326, 0.0555], ["Si", 0.999, 0.3334, 0.0551], ["C", 0.1667, 0.5, 0.0694], ["C", 0.3333, 0.8333, 0.0694], ["C", 0.1667, 1.0, 0.0694], ["C", 0.3333, 0.3333, 0.0694], ["C", 0.5, 0.6667, 0.0694], ["C", 0.5, 0.1667, 0.0694], ["C", 0.6667, 0.5, 0.0694], ["C", 0.8333, 0.8333, 0.0694], ["C", 0.6667, 1.0, 0.0694], ["C", 0.8333, 0.3333, 0.0694], ["C", 0.0, 0.6667, 0.0694], ["C", 0.0, 0.1667, 0.0694], ["Si", 0.1667, 0.5, 0.1113], ["Si", 0.3333, 0.8333, 0.1113], ["Si", 0.1667, 1.0, 0.1113], ["Si", 0.3333, 0.3333, 0.1113], ["Si", 0.5, 0.6667, 0.1113], ["Si", 0.5, 0.1667, 0.1113], ["Si", 0.6667, 0.5, 0.1113], ["Si", 0.8333, 0.8333, 0.1113], ["Si", 0.6667, 1.0, 0.1113], ["Si", 0.8333, 0.3333, 0.1113], ["Si", 0.0, 0.6667, 0.1113], ["Si", 0.0, 0.1667, 0.1113], ["C", 0.1667, 0.6667, 0.1252], ["C", 0.3333, 0.0, 0.1252], ["C", 0.1667, 0.1667, 0.1252], ["C", 0.3333, 0.5, 0.1252], ["C", 0.5, 0.8333, 0.1252], ["C", 0.5, 0.3333, 0.1252], ["C", 0.6667, 0.6667, 0.1252], ["C", 0.8333, 0.0, 0.1252], ["C", 0.6667, 0.1667, 0.1252], ["C", 0.8333, 0.5, 0.1252], ["C", 0.0, 0.8333, 0.1252], ["C", 0.0, 0.3333, 0.1252], ["Si", 0.1667, 0.6667, 0.167], ["Si", 0.3333, 0.0, 0.167], ["Si", 0.1667, 0.1667, 0.167], ["Si", 0.3333, 0.5, 0.167], ["Si", 0.5, 0.8333, 0.167], ["Si", 0.5, 0.3333, 0.167], ["Si", 0.6667, 0.6667, 0.167], ["Si", 0.8333, 0.0, 0.167], ["Si", 0.6667, 0.1667, 0.167], ["Si", 0.8333, 0.5, 0.167], ["Si", 0.0, 0.8333, 0.167], ["Si", 0.0, 0.3333, 0.167], ["C", 1.0, 0.5, 0.1807], ["C", 0.1667, 0.8333, 0.1807], ["C", 0.0, 0.0, 0.1807], ["C", 0.1667, 0.3333, 0.1807], ["C", 0.3333, 0.6667, 0.1807], ["C", 0.3333, 0.1667, 0.1807], ["C", 0.5, 0.5, 0.1807], ["C", 0.6667, 0.8333, 0.1807], ["C", 0.5, 1.0, 0.1807], ["C", 0.6667, 0.3333, 0.1807], ["C", 0.8333, 0.6667, 0.1807], ["C", 0.8333, 0.1667, 0.1807], ["Si", 1.0, 0.5, 0.2226], ["Si", 0.1667, 0.8333, 0.2226], ["Si", 0.0, 0.0, 0.2226], ["Si", 0.1667, 0.3333, 0.2226], ["Si", 0.3333, 0.6667, 0.2226], ["Si", 0.3333, 0.1667, 0.2226], ["Si", 0.5, 0.5, 0.2226], ["Si", 0.6667, 0.8333, 0.2226], ["Si", 0.5, 1.0, 0.2226], ["Si", 0.6667, 0.3333, 0.2226], ["Si", 0.8333, 0.6667, 0.2226], ["Si", 0.8333, 0.1667, 0.2226], ["C", 0.1667, 0.6667, 0.2365], ["C", 0.3333, 0.0, 0.2365], ["C", 0.1667, 0.1667, 0.2365], ["C", 0.3333, 0.5, 0.2365], ["C", 0.5, 0.8333, 0.2365], ["C", 0.5, 0.3333, 0.2365], ["C", 0.6667, 0.6667, 0.2365], ["C", 0.8333, 0.0, 0.2365], ["C", 0.6667, 0.1667, 0.2365], ["C", 0.8333, 0.5, 0.2365], ["C", 0.0, 0.8333, 0.2365], ["C", 0.0, 0.3333, 0.2365], ["H", 0.1667, 0.6667, 0.2602], ["H", 0.3333, 0.0, 0.2602], ["H", 0.1667, 0.1667, 0.2602], ["H", 0.3333, 0.5, 0.2602], ["H", 0.5, 0.8333, 0.2602], ["H", 0.5, 0.3333, 0.2602], ["H", 0.6667, 0.6667, 0.2602], ["H", 0.8333, 0.0, 0.2602], ["H", 0.6667, 0.1667, 0.2602], ["H", 0.8333, 0.5, 0.2602], ["H", 0.0, 0.8333, 0.2602], ["H", 0.0, 0.3333, 0.2602], ["O", 0.1798, 0.1612, 0.8036], ["O", 0.9479, 0.597, 0.6914], ["O", 0.8936, 0.8497, 0.8026], ["Al", 0.5064, 0.8612, 0.7814], ["Al", 0.0093, 0.6723, 0.9478], ["Al", 0.6075, 0.4172, 0.8866], ["O", 0.9174, 0.3546, 0.7393], ["O", 0.5246, 0.5259, 0.7368], ["Al", 0.8355, 0.0087, 0.729], ["O", 0.1479, 0.9429, 0.6945], ["O", 0.762, 0.8487, 0.7491], ["O", 0.7074, 0.5917, 0.8245], ["Al", 0.1169, 0.772, 0.6807], ["Al", 0.8512, 0.4702, 0.7614], ["O", 0.815, 0.4626, 0.7996], ["O", 0.3198, 0.6436, 0.9631], ["O", 0.5347, 0.0428, 0.6437], ["Al", 0.7079, 0.672, 0.7366], ["Y", 0.1056, 0.9525, 0.829], ["O", 0.3052, 0.1593, 0.9633], ["O", 0.7519, 0.1332, 0.8675], ["O", 0.2178, 0.6747, 0.8637], ["O", 0.5306, 0.8848, 0.8534], ["O", 0.0074, 0.6983, 0.9107], ["Al", 0.6896, 0.6738, 0.6562], ["O", 0.7402, 0.3081, 0.6851], ["O", 0.3253, 0.9705, 0.8395], ["Al", 0.8256, 0.4764, 0.6629], ["Al", 0.3507, 0.8205, 0.8397], ["Al", 0.4088, 0.1301, 0.8616], ["O", 0.5291, 0.5254, 0.6429], ["O", 0.0157, 0.0026, 0.6424], ["O", 0.2711, 0.8587, 0.7434], ["Al", 0.6586, 0.9873, 0.9504], ["O", 0.1762, 0.3288, 0.9637], ["O", 0.9951, 0.5162, 0.9632], ["Al", 0.7485, 0.2497, 0.7203], ["Al", 0.1982, 0.361, 0.7034], ["Al", 0.8179, 0.3043, 0.8828], ["O", 0.5313, 0.0176, 0.7596], ["O", 0.6485, 0.3254, 0.9643], ["O", 0.8857, 0.9864, 0.6938], ["Al", 0.7426, 0.9799, 0.8415], ["Al", 0.1774, 0.4921, 0.8763], ["Al", 0.0403, 0.653, 0.8765], ["O", 0.5036, 0.2578, 0.7959], ["O", 0.0523, 0.5937, 0.7527], ["O", 0.3655, 0.1676, 0.643], ["O", 0.0701, 0.7628, 0.7984], ["O", 0.7841, 0.8666, 0.8635], ["O", 0.6655, 0.3516, 0.6402], ["O", 0.6852, 0.8266, 0.6421], ["O", 0.5726, 0.3156, 0.8518], ["Al", 0.3562, 0.6759, 0.6803], ["Al", 0.7817, 0.7066, 0.8559], ["O", 0.4459, 0.7168, 0.7571], ["O", 0.9189, 0.0897, 0.8233], ["Al", 0.3883, 0.5343, 0.7588], ["O", 0.8516, 0.1768, 0.6415], ["O", 0.1738, 0.3452, 0.8567], ["O", 0.4728, 0.0665, 0.8919], ["O", 0.7272, 0.0797, 0.7167], ["Al", 0.5848, 0.9931, 0.8851], ["Al", 0.1426, 0.155, 0.9487], ["O", 0.2047, 0.4062, 0.7416], ["Al", 0.1862, 0.7492, 0.7733], ["Al", 0.8729, 0.6747, 0.7974], ["Al", 0.5046, 0.4805, 0.6984], ["Al", 0.5153, 0.1762, 0.7624], ["O", 0.9701, 0.4727, 0.6405], ["O", 0.069, 0.3648, 0.7979], ["O", 0.4321, 0.3205, 0.901], ["O", 0.2057, 0.6779, 0.6957], ["O", 0.993, 0.0014, 0.9637], ["O", 0.675, 0.3151, 0.7467], ["Al", 0.3166, 0.4971, 0.9452], ["Al", 0.0501, 0.5352, 0.7149], ["O", 0.6524, 0.9378, 0.914], ["Y", 0.6821, 0.9974, 0.6713], ["O", 0.8465, 0.6809, 0.9615], ["O", 0.1518, 0.8068, 0.6433], ["O", 0.5103, 0.0065, 0.9628], ["O", 0.8099, 0.1417, 0.9637], ["Al", 0.2493, 0.2704, 0.8861], ["O", 0.4914, 0.8348, 0.6971], ["O", 0.6965, 0.607, 0.8892], ["O", 0.3865, 0.4381, 0.7891], ["O", 0.6725, 0.8362, 0.9639], ["O", 0.4686, 0.3058, 0.6923], ["O", 0.1557, 0.3376, 0.6414], ["O", 0.2713, 0.475, 0.9068], ["O", 0.4736, 0.5007, 0.9613], ["Al", 0.6429, 0.4045, 0.8169], ["O", 0.8273, 0.6425, 0.642], ["O", 0.7067, 0.343, 0.9029], ["O", 0.1537, 0.8237, 0.9642], ["O", 0.9888, 0.4551, 0.8779], ["O", 0.3591, 0.5147, 0.6913], ["Al", 0.0549, 0.0282, 0.6796], ["O", 0.1821, 0.1911, 0.6992], ["Al", 0.5217, 0.2037, 0.6657], ["Al", 0.3409, 0.2616, 0.7842], ["Al", 0.317, 0.1314, 0.7099], ["Y", 0.7805, 0.7884, 0.9258], ["O", 0.3472, 0.6775, 0.6426], ["Al", 0.0353, 0.3132, 0.7622], ["Y", 0.4911, 0.1903, 0.9348], ["O", 0.9375, 0.117, 0.7595], ["O", 0.1241, 0.1605, 0.9119], ["O", 0.6706, 0.9291, 0.8023], ["O", 0.6832, 0.6404, 0.6943], ["O", 0.4491, 0.0712, 0.7013], ["O", 0.3531, 0.1746, 0.7494], ["Al", 0.4309, 0.9207, 0.7241], ["Al", 0.0937, 0.2527, 0.8216], ["O", 0.8116, 0.6195, 0.7581], ["Al", 0.0045, 0.3366, 0.6549], ["Al", 0.8475, 0.9719, 0.7882], ["O", 0.9621, 0.7311, 0.8542], ["O", 0.3379, 0.7851, 0.8012], ["O", 0.0528, 0.3847, 0.6919], ["O", 0.2513, 0.1413, 0.8613]]}, "definitions": "The barrier for holes is the channel's valence edge less the insulator's, and that for electrons is the insulator's conduction edge less the channel's. By our own rule, the glass's valence edge passes over one filled level for every 20 anions, which in oxides usually puts it 0.2 to 0.7 eV under the highest, and with nitrogen can put it further. Its conduction edge passes over up to as many empty levels that are spread over fewer than ten atoms.", "run_times": ["r²SCAN and HSE06 on the channel's crystal (8 atoms): 8 s on 16 vCPUs (Intel Xeon).", "melt, quench and vibrations of the glass with PET-MAD, 6 runs (120 atoms): 1,290 to 1,602 s each on 4 vCPUs (Intel Xeon).", "r²SCAN relaxation of the glass in the DFT code, 6 runs (120 atoms): 128 to 296 s each on 16 vCPUs (AMD EPYC, Intel Xeon).", "levels of the glass in the DFT code, once with HSE06 and twice with dielectric-dependent PBE0, 6 runs (120 atoms): 147 to 430 s each on 16 vCPUs (AMD EPYC, Intel Xeon).", "melt and quench of the insulator on the channel with PET-MAD, 10 runs (290 atoms): 771 to 1,997 s each on 16 vCPUs (AMD EPYC, Intel Xeon).", "r²SCAN relaxation of the stack in the DFT code, 10 runs (386 atoms): 148 to 432 s each on 16 vCPUs (AMD EPYC, Intel Xeon)."]}